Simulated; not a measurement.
{"formula": "CaTcCl6", "space_group": "C2/m", "property": "refractive index and optical absorption", "method": {"name": "r²SCAN+rVV10 by independent particles, moved to HSE06's gap, without excitons, local fields, phonons or spin–orbit coupling", "program": "dft", "known_error": "We have no test on magnets, and in our tests on 54 other crystals with direct gaps over 1.2 eV, it missed the refractive index measured below the gap by 3% on average."}, "notes": ["In a magnet one shift for all transitions is crude, and those within an ion's own shell, which colour many such crystals, are missing. Local fields would lower the index and the absorption most for light polarised perpendicular to its chains.", "The onsets share the error of HSE06's gap. In our one test on a magnet of a 4d or 5d metal HSE06's gap was about 2 eV wider than the measured one, and in 44 magnetic insulators of 3d metals it missed by 0.7 eV on average.", "The remaining notes are on the crystal's structure and ground state.", "Without a U, the gap in r²SCAN+rVV10 of a compound with moments on an open d shell can be several times too narrow.", "r²SCAN+rVV10 can choose the wrong magnetic order, or give one to a crystal that really has none."], "structure": {"cell": {"a": 7.801, "b": 9.757, "c": 6.778, "beta": 113.49}, "sites": [["Ca", "2a", 0, 0, 0], ["Tc", "2c", 0, 0, 0.5], ["Cl", "4i", 0.266, 0, 0.4169], ["Cl", "8j", 0.1326, 0.1695, 0.7678]], "relaxed_in": "r²SCAN+rVV10", "starting_structure": "a calculated one from the Alexandria database"}, "values": {"refractive_index_at_long_wavelengths": 1.85, "electronic_permittivity": 3.44, "refractive_index_at_589_nm": 1.92, "refractive_index_at_589_nm_by_polarisation": {"perpendicular to the bc plane": 1.9, "along b": 1.9, "along c": 1.97}, "birefringence_at_long_wavelengths": 0.07, "birefringence_at_589_nm": 0.074, "abbe_number": 15, "onset_of_direct_absorption_at_1_per_μm_eV": 3.17, "onset_above_band_gap_eV": 0.03, "onset_of_direct_absorption_at_10_per_μm_eV": 3.45, "direct_absorption_at_589_nm_per_μm": 0, "efficiency_of_an_ideal_solar_cell_0.5_μm_thick_by_direct_absorption_percent": 2.6}, "ground_state": {"method": "r²SCAN+rVV10", "program": "dft", "energy_above_hull_meV_per_atom": 53, "magnetic_order": "antiferromagnetic"}, "notes_on_the_results": {"notes": ["Every transition is moved up by 1.15 eV, which makes the least direct gap 3.15 eV, as in HSE06. That is also its band gap, to within 0.02 eV.", "The transition across r²SCAN+rVV10's least direct gap is forbidden or nearly so: its Kane energy 2|p|²/m is under 0.01 eV. The first transition at that point whose mean Kane energy is 1 eV or more lies 2.40 eV higher.", "Some polarisation reaches 1 per μm at 3.16 eV, and at 3.43 eV all of them do, a spread of 0.27 eV. The first polarisation lies along b and the last nearly perpendicular to the bc plane, 90° apart. In between, the strongest absorption falls back to 0.65 per μm, at 3.38 eV.", "Up to 10 eV, the mean ε₂, smoothed by 0.1 eV, has 7 peaks, of which the lowest in energy and the most prominent are 0.58 at 3.5 eV, 3.0 at 5.1 eV, 2.7 at 7.4 eV and 2.3 at 9.5 eV.", "Sunlight (AM1.5G) offers 1.2 mA/cm² above the band gap of 3.14 eV, of which a film 500 nm thick on a mirror, with no reflection at its front, absorbs 1.0. With only the radiative loss of a perfect absorber with that gap, a film's efficiency would be 2.6%."]}, "run_times": {"this_property": ["HSE06 single point with band energies (16 atoms, 18 k-points, bands at 4 k-points, spin-polarised): 31 s on 16 vCPUs (Intel Xeon).", "r²SCAN+rVV10 single point with independent-particle optics (16 atoms, 96 k-points, 48-point k-mesh for the optics, 171 bands, k·p interpolation between the k-points, spin-polarised): 1.7 min on 16 vCPUs (Intel Xeon).", "r²SCAN+rVV10 single point with independent-particle optics (16 atoms, 96 k-points, 1 k-point for the optics, 51 empty bands, spin-polarised): 55 s on 16 vCPUs (Intel Xeon).", "Together these used 51 vCPU-minutes."]}}